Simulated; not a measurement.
{"formula": "GaAlN2", "space_group": "Pmc2_1", "property": "point defect", "of": {"defect": "Si on Al's site"}, "method": {"name": "r²SCAN supercell at one k-point, searched from several starting structures in PBEsol, corrected for its size, and set against HSE06's band edges", "program": "VASP 6.6.1, with our DFT code for the band edges and the permittivity, and pydefect 0.10.1 for the correction", "known_error": "Twenty donors' levels were 0.15 eV from measured ones on average, but the seven deeper than 0.1 eV were 0.4 off and the worst 1.4; formation energies were 0.5 eV off for Schottky and Frenkel pairs, nearly all in halides, and a like calculation of neutral oxygen vacancies was 0.8 eV off."}, "notes": ["Charges from +1 to −1 were calculated, in a supercell of 64 atoms whose images lie 9.8 Å apart. There, at one mean-value k-point, away from Γ, VASP relaxed eight defect structures with PBEsol, and then, with r²SCAN, the best at each charge that the defect held. A relaxation stops, often at its first step in the second functional, once it is predicted to gain under 4 meV more in the first or 8 meV in the second, and that gain is counted. One that runs out of steps may have up to 50 meV left. The size correction (after Kumagai and Oba) uses a static permittivity of 8.6 to 9.7 by axis.", "The remaining notes are on the crystal's structure and ground state.", "The gap in r²SCAN is typically 20 to 30% too narrow, by our tests."], "caution": "Some of these results are doubtful; see the notes after them.", "structure": {"cell": {"a": 3.145, "b": 5.438, "c": 5.093}, "sites": [["Ga", "2a", 0, 0.1683, 0], ["Al", "2b", 0.5, 0.3342, 0.4995], ["N", "2a", 0, 0.1734, 0.385], ["N", "2b", 0.5, 0.3404, 0.8712]], "relaxed_in": "r²SCAN", "starting_structure": "an ordered model of a disordered alloy, made by putting other elements into a structure from the Materials Project or the Crystallography Open Database and relaxing it with the learned potential PET-OMat"}, "values": {"host_band_gap_eV": 4.38, "stable_charges": [1, 0], "transition_levels": [{"charges": "+1/0", "above_valence_band_eV": 4.33, "below_conduction_band_eV": 0.04, "kind": "shallow donor"}], "formation_energy_with_fermi_level_at_valence_band_top_eV": {"+1": -2.56, "0": 1.77}, "formation_energy_with_fermi_level_in_mid_gap_eV": -0.37, "growth_for_these_energies": {"favours_the_defect": "most", "chemical_potentials_from_elements_at_0_K_eV": {"Si": -1.25, "Al": -1.96}, "in_equilibrium_with": ["elemental Ga", "solid GaN from the Materials Project", "solid Si₃N₄ from the Materials Project"]}}, "ground_state": {"method": "r²SCAN", "program": "our DFT code", "energy_above_hull_meV_per_atom": 3, "magnetic_order": "none"}, "notes_on_the_results": {"notes": ["Aligned by the mean electrostatic potential, HSE06's valence-band top lies 0.62 eV below r²SCAN's, and its conduction-band bottom 0.20 eV above r²SCAN's, whose gap is 3.57 eV with the supercell's settings. Unless it is said below, a deep level stays put while those edges move, so its depth changes by that edge's shift.", "The level (+1/0) is shallow: no deeper state of its electron was found by a search that began in PBEsol, and a hydrogen-like model with a calculated band mass of 0.26 free-electron masses binds it by roughly 0.044 eV.", "At a charge of +1, it has 4 N at 1.78 Å, where Al had 4 N at 1.89 Å.", "These energies put the crystal 3 meV per atom above its competing phases of other formulas, which is within the functional's error, so it is taken as level with them, which narrows the chemical potentials' range or fixes them.", "With the Fermi level at the valence-band top, the formation energy is 7.80 eV at a charge of −1. By these runs that charge is never stable, and in a larger cell the defect may not keep it.", "N₂ is taken as no richer than at 1000 K and 1 bar, and all else is at 0 K. With the Fermi level less than 2.56 eV above the valence-band top its energy is below zero, so it would form until it had pushed the Fermi level back.", "Only the nearest neighbours are listed, so longer bonds may be left out. HSE06 often makes so wide a gap too narrow, by a few tenths of an eV or, in the widest, by over 2 eV, so levels may lie further from one edge or both than is given, and one just inside the true gap may be missed. The edges' error also passes into the formation energies of charged states, and of those with a shallow or localised carrier."]}, "run_times": {"this_property": ["Our DFT code, r²SCAN single point (8 atoms, 108 k-points): 5 s on 4 vCPUs (AMD EPYC).", "Our DFT code, HSE06 single point (8 atoms, 72 k-points): 9 s on 16 vCPUs (AMD EPYC).", "Our DFT code, r²SCAN single point with band energies (8 atoms, 250 k-points, bands at 4 k-points): 7 s on 4 vCPUs (AMD EPYC).", "Our DFT code, r²SCAN DFPT Γ-point phonons, permittivity and Born charges with their ground state (8 atoms, 108 k-points, further k-points of its own for the field's response): 10 s on 16 vCPUs (AMD EPYC).", "pydefect, finite-size charge corrections, 10 runs: 2 to 3 s each on 4 vCPUs (AMD EPYC), summing to 24 s.", "Its runs, timed or not, include those on the perfect crystal, and any on an element, but not those behind its hull of competing phases."]}}